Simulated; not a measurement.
{"formula": "SrZr0.75Sn0.25O3", "space_group": "I4/mcm", "property": "random alloy", "of": {"alloy": "SrZr1-xSnxO3", "x": 0.25}, "method": {"name": "r²SCAN on a special quasirandom cell of 120 atoms, at 0 K and without the entropy of mixing; the gap is HSE06's without spin–orbit coupling, self-consistent on one k-point, plus what a dense mesh adds in the end members, and with degenerate band edges averaged", "program": "The DFT code, and icet 4.0 for the arrangement", "known_error": "We have no test on such alloys, and in our tests on seven alloys with a gap and no moments, whose interaction parameters were between 0 and 0.25 eV, those lay 0.03 eV from measured or fitted values on average, usually above."}, "notes": ["In our tests two codes' mixing energies differed by up to 1.3 meV per atom, which here would be 0.03 eV in the interaction parameter.", "The distances are means over each shared site's 6 nearest atoms in the structure that is given, and leave out any bond that the cell has formed since."], "caution": "Some of these results are doubtful; see the notes after them.", "values": {"band_gap_eV": null, "end_members_gaps_in_this_structure_eV": {"SrZrO3": 5.22, "SrSnO3": 3.49}, "mixing_energy_meV_per_atom": -11.0, "interaction_parameter_eV_per_shared_site": -0.294, "formation_energy_eV_per_atom": -3.316, "density_g_per_cm3": 5.64, "volume_Å3_per_atom": 13.76, "volume_above_vegards_law_percent": 0.1, "mean_lengths_of_the_given_structures_bonds_Å": {"Zr–O": 2.09, "Sn–O": 2.07}}, "structure": {"cell": {"a": 5.788, "c": 8.217}, "sites": [["Sr", "4b", 0, 0.5, 0.25], [{"Zr": 0.75, "Sn": 0.25}, "4c", 0, 0, 0], ["O", "4a", 0, 0, 0.25], ["O", "8h", 0.2093, 0.7093, 0]], "relaxed_in": "r²SCAN", "starting_structure": "one between the relaxed SrZrO3 and SrSnO3, both begun in the structure of SrZrO3, which is a calculated one from the Materials Project"}, "ground_state": {"method": "r²SCAN", "program": "dft", "energy_above_hull_meV_per_atom": 6}, "notes_on_the_results": {"notes": ["The cell didn't keep the structure that is given, since the atoms of one kind of site moved 0.35 Å together, so its values are those of a distorted form.", "Its gap in HSE06 has no value. Taken as they stand, this cell's levels give 5.57 eV, but that is 0.8 eV above the line between the end members' gaps, which may come from a distortion that they weren't free to make, or from so small a cell's lack of the clusters that would narrow it.", "By a learned potential, SrZrO3 would distort in this structure and gain 6 meV per atom. Its energy and volume leave that out, while the alloy's cell was free to distort, so the mixing energy may be too low, and the departure from Vegard's law may be the distortion's.", "By a learned potential, SrSnO3 would distort in this structure and gain 4 meV per atom. Its energy and volume leave that out, while the alloy's cell was free to distort, so the mixing energy may be too low, and the departure from Vegard's law may be the distortion's.", "Among measured and predicted phases the hull is of SrZrO3 (Pnma) and Sr2ZrSnO6 (P2_1/c), and lies 17 meV per atom below the end members in this structure, from which the mixing energy is taken.", "The structure is the supercell's average, in SrZrO3's symmetry, and the atoms lie up to 0.39 Å from its sites. A learned potential took the relaxation's first steps, and DFT finished it.", "The formation energy is relative to fcc Sr (ferromagnetic in r²SCAN, unlike the real metal; the moments lower that metal by about 8 meV per Sr atom), grey Sn, ω-Zr (lower in r²SCAN than its usual form) and O₂ molecules."]}, "run_times": {"this_property": ["r²SCAN single point, 2 runs (10 atoms): 7 s (75 k-points, spin-polarised) and 7 s (7×7×7 k-mesh) on 4 vCPUs (AMD EPYC).", "r²SCAN relaxation (10 atoms, 75 k-points, 5 steps): 8 s on 4 vCPUs (AMD EPYC).", "r²SCAN single point with band energies, 3 runs (10 atoms, 75 k-points): from 4 s (bands at 6 k-points) to 9 s (bands at 60 k-points) on 4 vCPUs (AMD EPYC), summing to 20 s.", "The learned potential PET-MAD, first guess at the structure, which DFT may not use (10 atoms): 16 s on 4 vCPUs (AMD EPYC).", "r²SCAN single point, 4 runs (10 atoms): from 6 s to 10 s (both of those: 96 k-points) on 4 vCPUs (Intel Xeon), summing to 31 s.", "r²SCAN relaxation (10 atoms, 75 k-points, 5 steps): 7 s on 4 vCPUs (Intel Xeon).", "r²SCAN relaxation (120 atoms, 2×2×2 k-mesh, 7 steps): 2.2 min on 16 vCPUs (Intel Xeon).", "r²SCAN single point with band energies, 4 runs (10 atoms): from 6 s (75 k-points, bands at 24 k-points) to 8 s (75 k-points, bands at 64 k-points) on 4 vCPUs (Intel Xeon), summing to 26 s.", "r²SCAN single point with band energies (120 atoms, 1 k-point, bands at 11 k-points): 62 s on 16 vCPUs (Intel Xeon).", "The learned potential PET-MAD, relaxations of the shaken end members, with the choice of their supercell (120 atoms): 5.2 min on 4 vCPUs (AMD EPYC).", "HSE06 single point with band energies, 4 runs (10 atoms, bands at 4 k-points): from 12 s (75 k-points) to 20 s (12 k-points) on 16 vCPUs (Intel Xeon), summing to 63 s.", "icet and the learned potential PET-MAD, search for a special quasirandom structure, and its relaxation to start DFT from (120 atoms): 1.9 min on 4 vCPUs (AMD EPYC).", "r²SCAN+SOC single point with band energies, 2 runs (10 atoms, 12 k-points, bands at 4 k-points): 12 to 13 s each on 4 vCPUs (Intel Xeon).", "HSE06 single point with unfolded bands (120 atoms, 1 k-point, bands at 4 k-points): 52 min on 16 vCPUs (Intel Xeon).", "Together these used 16 vCPU-hours.", "Its runs, timed or not, include those on its pure end members."]}}